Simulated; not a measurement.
{"formula": "CsHoCdTe3", "space_group": "Cmcm", "property": "band gap under pressure", "method": {"name": "r²SCAN+rVV10, from cells of slightly less and more volume with the shape and atoms relaxed, at 0 K", "program": "our DFT code", "known_error": "In our tests of r²SCAN on nine mostly stiff crystals without moments, the gap's dE/d ln V was on average 1.0 eV from the measured one and its dE/dP 7 meV per GPa, though a soft crystal's error per GPa can be many times that; none of those tests used our PAW files with 4f in the core."}, "notes": ["With 4f held in the core, the band edges are those of the other electrons, and the real crystal may have a 4f level between them.", "The slopes leave out spin–orbit coupling, which can change them.", "The remaining notes are on the crystal's structure and ground state.", "Ho is calculated as trivalent, with its 4f electrons held in the core, so their moment and levels are left out. Its PAW file is pslibrary's, regenerated with an added f projector that was set by agreement with VASP.", "The gap in r²SCAN+rVV10 is typically 20 to 30% too narrow, by our tests.", "With spin–orbit coupling a gap in r²SCAN+rVV10 is usually too narrow, so it needn't be nearer the real one than the gap without.", "The ground state's values with spin–orbit coupling are our DFT code's without it, plus the changes that VASP finds in r²SCAN, since our DFT code can't add it with our PAW files that hold 4f electrons in the core."], "caution": "Some of these results are doubtful; see the notes after them.", "values": {"gap_slope_with_pressure_meV_per_GPa": -97.3, "gap_slope_with_log_volume_eV": 2.04, "least_direct_gap_slope_with_log_volume_eV": 0.96, "hydrostatic_bulk_modulus_GPa": 21.0}, "structure": {"cell": {"a": 4.476, "b": 16.729, "c": 11.731}, "sites": [["Cs", "4c", 0, 0.2512, 0.25], ["Ho", "4a", 0, 0, 0], ["Cd", "4c", 0, 0.5414, 0.25], ["Te", "4c", 0, 0.936, 0.25], ["Te", "8f", 0, 0.3758, 0.5442]], "relaxed_in": "r²SCAN+rVV10", "starting_structure": "a measured one from the Crystallography Open Database"}, "ground_state": {"method": "r²SCAN+rVV10", "program": "our DFT code", "energy_above_hull_meV_per_atom": 0, "band_gap_eV": 1.83, "band_gap_with_spin_orbit_eV": 1.58, "magnetic_order_without_4f_moments": "none"}, "notes_on_the_results": {"notes": ["With 2% less and more volume (steps of 0.02 in ln V), and the shape and atoms relaxed, the pressure changes by +0.44 and −0.40 GPa, which is a bulk modulus of 21.0 GPa. Each 1% of volume changes a by 0.21%, b by 0.59% and c by 0.20%.", "The r²SCAN+rVV10 gap changes by −42 meV when squeezed and by +39 meV when stretched, so dE/d ln V is 2.04 eV and dE/dP is −97.3 meV per GPa.", "The least direct gap changes by −20 meV when squeezed and by +18 meV when stretched, so its dE/d ln V is 0.96 eV and its dE/dP is −45.6 meV per GPa.", "A slope of under 1 eV in the volume is within the method's error, so even its sign is unsure.", "The remaining notes are on the crystal's structure and ground state.", "The ground state's band edges weren't searched for again with spin–orbit coupling, so its gap with that may be too wide."]}, "run_times": {"this_property": ["Our DFT code, r²SCAN+rVV10 relaxation in a fixed cell, 8 runs (12 atoms, 120 k-points): from 16 s (1 step) to 34 s (3 steps) on 16 vCPUs (AMD EPYC), summing to 3.5 min.", "Our DFT code, r²SCAN+rVV10 single point with band energies, 2 runs (12 atoms, 24 k-points, bands at 54 k-points): 12 to 13 s each on 16 vCPUs (AMD EPYC).", "Our DFT code, r²SCAN+rVV10 single point with band energies (12 atoms, 24 k-points, bands at 21 k-points): 21 s on 4 vCPUs (AMD EPYC).", "Together these used 64 vCPU-minutes."]}}